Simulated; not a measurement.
{"formula": "NiPd2Cu", "space_group": "P4/mmm", "property": "magnetic ground state among collinear orders", "method": {"name": "r²SCAN", "program": "dft", "known_error": "On metals of V to Ni other than oxides and halides in our tests, it told rightly whether a magnet has a net moment or is an antiferromagnet in 82 of 96, made strong magnets' net moments 14% too large on average, and gave moments to 13 of 22 that have no magnetic order. Its competing phases and elements may have used any of our builds. Put on one zero, their energies agreed within 0.13 meV per atom in nine of ten, but about one magnetic run in fifty ended in another state."}, "notes": ["The moments are spins alone, and a site's is that within a sphere whose radius is about 0.4 of its atom's shortest bond.", "Moments that are too large can reverse the polarisation's sign, as they do in iron.", "In our tests r²SCAN made most magnetic metals' net moments too large, a few by over half. A weak moment can be several times too large, and even a large one may not be real."], "caution": "Some of these results are doubtful; see the notes after them.", "values": {"magnetic_order": "ferromagnetic", "kind_of_order_is_decided_in_this_method": true, "net_moment_μB_per_formula_unit": 1.32, "magnetisation_T": 0.29, "site_moments_μB": {"Ni": 0.94, "Pd": 0.23}, "spin_polarisation_at_fermi_level_percent": -57, "list_of_orders": [{"order": "parallel spins", "energy_meV_per_magnetic_atom": 0}, {"order": "spins opposed in all of the Ni–Ni pairs at 3.46 Å and none at 3.89 Å", "energy_meV_per_magnetic_atom": 12.0}, {"order": "spins opposed in half of the Ni–Ni pairs at 3.46 Å and none at 3.89 Å", "energy_meV_per_magnetic_atom": 15.4}, {"order": "spins opposed in none of the Ni–Ni pairs at 3.46 Å and half at 3.89 Å", "energy_meV_per_magnetic_atom": 31}]}, "structure": {"cell": {"a": 3.885, "c": 3.468}, "sites": [["Ni", "1a", 0, 0, 0], ["Pd", "2e", 0, 0.5, 0.5], ["Cu", "1c", 0.5, 0.5, 0]], "relaxed_in": "r²SCAN", "starting_structure": "a calculated one from the Alexandria database"}, "ground_state": {"method": "r²SCAN", "program": "dft", "energy_above_hull_meV_per_atom": 43}, "notes_on_the_results": {"notes": ["By their coarse meshes of k-points, the list's energies can be several meV off.", "The polarisation is averaged over about 0.1 eV, and is negative since it favours the minority spin.", "This is the lowest state found from 11 collinear starts. The list's distances and energies, per Ni, are from rougher runs with fewer k-points, on the structure relaxed from parallel spins. With the two compared states relaxed and with the full k-points, the best other state lies 7.8 meV per Ni higher. The list leaves out further states, from +32 up."]}}